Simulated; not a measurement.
{"formula": "In5SnSb3Te", "space_group": "P1", "property": "Seebeck coefficient against doping and temperature", "of": {"carriers": "electrons"}, "method": {"name": "Boltzmann equation at a constant relaxation time, on r²SCAN's bands with spin–orbit coupling and without rVV10", "program": "The DFT code and BoltzTraP2 26.3.1", "known_error": "In our tests on six undoped semimetals at 300 K, it had the wrong sign in four, and missed the measured coefficients by 9 to 177 μV/K. In later tests with the DFT code on ScAs and WSi₂, whose bands overlap by over 1 eV, it had the right signs, and missed their small coefficients by up to 7 μV/K. In our tests on 18 doped crystals with gaps under 1 eV in r²SCAN, it missed 76 measured coefficients by 24 μV/K in the median, and nine in ten by under 100."}, "notes": ["BoltzTraP2 interpolated the bands from 518 k-points that symmetry leaves distinct, and misses further points near the edges by about 7 meV.", "The undoped values hang on the gap, and the coefficient above all on the assumption that electrons and holes have the same relaxation time.", "Each mass is that of one parabolic band with as many electrons and the same conductivity or Seebeck coefficient. Those are of the electrons alone, and count the undoped crystal's own among them.", "The values without an axis are for grains of all orientations side by side. In so low a symmetry the axes are the conductivity's principal ones, which are found anew at each doping and temperature.", "While one sign of carrier conducts, the coefficient depends on how the relaxation time changes with energy, and not on its length. The second set of values has scattering in proportion to the density of states, which in doped crystals missed measurements by more, nearly always falling short, and sometimes had the wrong sign.", "Doping only moves the Fermi level in the static crystal's bands, which is crude at 10²¹ per cm³. Phonon drag and polarons are left out, and whether the crystal can be so doped or so heated isn't calculated.", "The remaining notes are on the crystal's structure and ground state.", "Without spin–orbit coupling, a narrow gap in r²SCAN+rVV10 of a compound of Sb, Te, Hg or Tl can be too wide as well as too narrow."], "caution": "Some of these results are doubtful; see the notes after them.", "values": {"net_doping_per_cm3": [1e+18, 1e+19, 1e+20, 1e+21], "seebeck_coefficient_microvolt_per_K": {"300 K": [-70, -32, null, null], "600 K": [-74, -76, null, null], "900 K": [-83, -129, null, null]}, "seebeck_coefficient_with_scattering_by_density_of_states_microvolt_per_K": {"300 K": [-21, 8, null, null], "600 K": [-26, 16, null, null], "900 K": [-20, 9, null, null]}, "seebeck_coefficient_by_axis_microvolt_per_K": {"best conducting": {"300 K": [-71, -32, null, null], "600 K": [-72, -74, null, null], "900 K": [-77, -126, null, null]}, "second": {"300 K": [-69, -32, null, null], "600 K": [-75, -76, null, null], "900 K": [-82, -127, null, null]}, "third": {"300 K": [-71, -33, null, null], "600 K": [-76, -79, null, null], "900 K": [-90, -134, null, null]}}, "conductivity_over_relaxation_time_1e18_per_ohm_m_s": {"300 K": [0.82, 3.5, null, null], "600 K": [1.2, 3.3, null, null], "900 K": [2.0, 3.3, null, null]}, "conductivity_over_relaxation_time_by_axis_1e18_per_ohm_m_s": {"best conducting": {"300 K": [0.84, 3.6, null, null], "600 K": [1.3, 3.5, null, null], "900 K": [2.1, 3.4, null, null]}, "second": {"300 K": [0.82, 3.5, null, null], "600 K": [1.2, 3.4, null, null], "900 K": [2.0, 3.3, null, null]}, "third": {"300 K": [0.81, 3.3, null, null], "600 K": [1.2, 3.2, null, null], "900 K": [2.0, 3.2, null, null]}}, "undoped_seebeck_coefficient_microvolt_per_K": {"300 K": -75, "600 K": -62, "900 K": -73}, "undoped_seebeck_coefficient_with_scattering_by_density_of_states_microvolt_per_K": {"300 K": -63, "600 K": -37, "900 K": -25}, "undoped_seebeck_coefficient_by_axis_microvolt_per_K": {"best conducting": {"300 K": -70, "600 K": -58, "900 K": -67}, "second": {"300 K": -75, "600 K": -63, "900 K": -73}, "third": {"300 K": -81, "600 K": -66, "900 K": -80}}, "undoped_conductivity_over_relaxation_time_1e18_per_ohm_m_s": {"300 K": 0.41, "600 K": 1.1, "900 K": 2.0}, "undoped_conductivity_over_relaxation_time_by_axis_1e18_per_ohm_m_s": {"best conducting": {"300 K": 0.42, "600 K": 1.1, "900 K": 2.0}, "second": {"300 K": 0.4, "600 K": 1.1, "900 K": 2.0}, "third": {"300 K": 0.4, "600 K": 1.1, "900 K": 1.9}}, "undoped_carriers_of_each_sign_per_cm3": {"300 K": 4.1e+17, "600 K": 1.6e+18, "900 K": 4.4e+18}, "fermi_level_above_the_conduction_band_bottom_eV": {"300 K": [0.13, 0.37, null, null], "600 K": [0.16, 0.35, null, null], "900 K": [0.21, 0.31, null, null]}, "conductivity_mass_in_electron_masses": {"300 K": [0.036, 0.081, null, null], "600 K": [0.049, 0.085, null, null], "900 K": [0.074, 0.096, null, null]}, "seebeck_mass_in_electron_masses": {"300 K": [0.026, 0.05, null, null], "600 K": [0.032, 0.062, null, null], "900 K": [0.058, 0.093, null, null]}, "highest_power_factor_over_relaxation_time_1e10_W_per_m_K2_s": {"300 K": 0.75, "600 K": 7.6, "900 K": 23}, "doping_at_that_power_factor_per_cm3": {"300 K": 2e+19, "600 K": 3e+19, "900 K": 5e+19}, "seebeck_coefficient_at_that_power_factor_microvolt_per_K": {"300 K": -35, "600 K": -103, "900 K": -156}, "gap_of_these_bands_eV": 0.02}, "structure": {"cell": {"a": 6.549, "b": 8.034, "c": 8.017, "alpha": 80.25, "beta": 65.87, "gamma": 65.92}, "sites": [["In", "1a", 0, 0, 0], ["In", "1a", 0.1793, 0.4049, 0.201], ["In", "1a", 0.3926, 0.8074, 0.385], ["In", "1a", 0.602, 0.1951, 0.5753], ["In", "1a", 0.7985, 0.6151, 0.7836], ["Sn", "1a", 0.0499, 0.1037, 0.2897], ["Sb", "1a", 0.2497, 0.5044, 0.49], ["Sb", "1a", 0.4368, 0.9036, 0.6896], ["Sb", "1a", 0.8452, 0.704, 0.0877], ["Te", "1a", 0.642, 0.3071, 0.8876]], "relaxed_in": "r²SCAN+rVV10", "starting_structure": "a calculated one from the Materials Project"}, "ground_state": {"method": "r²SCAN+rVV10", "program": "dft", "energy_above_hull_meV_per_atom": 10, "magnetic_order": "none"}, "notes_on_the_results": {"notes": ["The undoped crystal's own electrons and holes change the coefficient by 10 μV/K or more up to 10¹⁸ per cm³ at 600 K and up to 10¹⁹ at 900 K, and the second set's often at heavier doping and lower temperature too. Those values hang on the gap, and on giving electrons and holes the same relaxation time. r²SCAN usually makes a gap too narrow. HSE06 gives these bands a gap of 0.12 eV.", "The bands have a gap of 0.02 eV, against a gap of 0.09 eV without spin–orbit coupling. A narrow gap or an overlap can change much with the method, and these results with it.", "Within 0.3 eV of their bottom, the conduction bands have minima at Γ (one valley).", "A null Seebeck coefficient at one doping is where the Fermi level would lie over 0.5 eV beyond the gap, which wasn't calculated.", "The highest power factor is sought among the dopings of 10¹⁷ to 10²¹ per cm³ that give the coefficient the carriers' own sign, and leave the Fermi level within 0.5 eV of the gap. At 300, 600 and 900 K it is still rising at one of those limits. At 300 K its coefficient is under 100 μV/K in size, so the carriers' own conduction of heat would leave a poor thermoelectric."]}, "run_times": {"this_property": ["r²SCAN single point, 2 runs (10 atoms): 16 s (36 k-points) and 2.7 min (288 k-points) on 4 vCPUs (Intel Xeon).", "r²SCAN single point with band energies, 3 runs (10 atoms, 150 k-points): from 38 s (bands at 7 k-points) to 1.9 min (bands at 324 k-points) on 4 vCPUs, summing to 3.5 min.", "r²SCAN+SOC single point with band energies, 3 runs (10 atoms, 175 k-points): from 2.3 min (bands at 74 k-points) to 4.1 min (bands at 263 k-points) on 16 vCPUs (AMD EPYC), summing to 10 min.", "BoltzTraP2, band interpolation and Boltzmann transport (10 atoms, 8 bands, 518 irreducible k-points): 7 s on 4 vCPUs (AMD EPYC).", "BoltzTraP2, band interpolation and search for valleys (10 atoms, 8 bands, 518 irreducible k-points): 5 s on 4 vCPUs (AMD EPYC).", "Together these used 3.2 vCPU-hours."]}}